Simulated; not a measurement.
{"property": "adsorption energy", "adsorbate": "SiMe3(NHSiMe3)", "adsorbate_name": "hexamethyldisilazane", "adsorbate_formula": "C6H19NSi2", "surface": "bare rutile TiO₂(110)", "series": ["Adsorption of trimethylsilyl compounds, Me3SiX, on bare rutile TiO₂(110), changing the group X", "Adsorption of SiMe3(NHSiMe3) on the bare (110) faces of rutile oxides, changing the metal", "Adsorption of SiMe3(NHSiMe3) on rutile TiO₂(110), changing how the surface is ended"], "definition": "The energy of the slab with one adsorbate, less those of the relaxed clean slab and the free adsorbate, so that a negative one means binding. It has no zero-point, thermal or spin–orbit term.", "method": "Plane-wave PAW DFT, with a dipole correction and Gaussian smearing of 0.01 eV, extrapolated to none. r²SCAN+rVV10 relaxed the slabs at a cutoff of 570 eV with a shifted 2×2 mesh. rev-vdW-DF2, RPBE-D3, HSE06-D3 and ωB97M-V are self-consistent single points on those structures, at 510 eV (570 for ωB97M-V). D3 is the dftd3 library's, with zero damping for RPBE and Becke–Johnson damping for HSE06. The free adsorbate is in a box, at Γ, relaxed from a conformer that the learned potential OrbMol chose. The DFT code's cutoffs are the middle of a smooth edge, and its single points have its search for lower electronic states. The slab's runs have no spin, and that with the adsorbate was tested for a magnetic state.", "slab": "The slab was cut from the bulk crystal, with 3 trilayers, of which the lowest is held. Its back has split water, which stands in for the crystal below. Its cell has 78 O, 12 H and 36 Ti, and one adsorbate on one side, which is 0.87 per nm².", "search": "The learned potential PET-MAD with D3 and another learned potential proposed poses from 240 starts and 48 further moves. DFT took a few steps in 10 trials, and went on to relax 2. The search was for the whole molecule, and didn't look for its reactions, whose products may lie much lower. Starts were put in contact, so a barrier may lie between the gas and a structure here.", "known_errors": "Against 25 measured energies of small molecules on bare MgO, TiO₂ and ZnO, r²SCAN+rVV10 passed our check. It missed them by 0.12 eV on average (20% of their mean), always binding too strongly, and changes between like cases by 0.08 eV (23%). The other methods' errors in the energies were 9% in rev-vdW-DF2, 17% in RPBE-D3, 24% in HSE06-D3 and 19% in ωB97M-V. None of those adsorbates had Si, so this case counts as unchecked. In 76 adsorptions of molecules on silicon and, less often, its oxide and nitride, mostly weak ones, the mean differences from our values corrected to CCSD(T) were 8% (0.05 eV) for r²SCAN+rVV10, 10% for rev-vdW-DF2, 12% for ωB97M-V, 15% for RPBE-D3 and 17% for HSE06-D3. In 70 random cases, two searches that were at least as thorough as this one differed by over 0.05 eV in five (by up to 1.2 eV, or about 50%), and in a sixth only one of them found a minimum with the molecule whole. So a lower structure is missed in a few per cent or more. In 25 cases, 1.3 to 2 times the area moved the energy by 0.02 eV on average (1%), and 0.19 at most. In 27 cases on nine crystalline faces, a slab half as thick again moved it by 0.01 eV on average (1%) and 0.08 at most, but on rutile TiO₂(110) the thickness moved it by up to 0.3 eV (12%).", "notes": ["Binding on this face swings with the number of layers. On the bare slab, split water is bound about 0.1 eV (8%) more strongly than the mean for six and seven layers, and NH₃ within 2% of it. The slab's highest filled level lies in its lower half, about 0.3 eV inside the upper half's gap."], "adsorption_energy_eV": {"r²SCAN+rVV10": -1.39, "rev-vdW-DF2": -1.09, "RPBE-D3": -1.37, "HSE06-D3": -1.69, "ωB97M-V": -1.51}, "agreement": "The 5 functionals agree on the sign. They span 0.60 eV, or 43% of r²SCAN+rVV10's value.", "log10_of_the_desorption_rate_per_s": {"about": "Only an estimate, which takes the binding energy for the barrier. Its prefactor of 1e16 per second is assumed, and could be off by two or three powers of ten. Each 0.1 eV of error in the energy is about another, and r²SCAN+rVV10 mostly binds too strongly, so the true rate is probably higher, and may lie outside the range. A reaction may come first.", "150 °C": {"r²SCAN+rVV10": -1, "range_over_the_functionals": [-4, 3]}, "300 °C": {"r²SCAN+rVV10": 4, "range_over_the_functionals": [1, 6]}}, "in_r²SCAN+rVV10": {"geometry": {"about": "A bond here is a distance within 0.4 Å of the sum of two covalent radii, or 0.3 Å with H.", "binding": "Its N is bonded to 1 Ti of the surface; 1 of its C is bonded to 1 Ti of the surface. It donates 1 hydrogen bond.", "bonds_to_the_surface": {"adsorbate N (which had bonds to 1 H and 2 Si) to surface Ti (which had bonds to 5 O)": {"ang": [2.62], "bond_index_ICOBI": [0.23]}, "adsorbate C (which had bonds to 3 H and 1 Si) to surface Ti (which had bonds to 5 O)": {"ang": [2.75], "bond_index_ICOBI": [0.07]}}, "hydrogen_bonds_ang": [{"adsorbate N–H···O": 2.17}], "height_of_its_lowest_N_over_the_outermost_O_ang": 1.34, "its_most_changed_bonds_free_and_adsorbed_ang": {"Si–N": [[1.732, 1.799], [1.732, 1.798]], "N–H": [[1.01, 1.029]], "Si–C": [[1.871, 1.86], [1.872, 1.862], [1.871, 1.862], [1.869, 1.875]]}, "angles_free_and_adsorbed_deg": {"at its bonded N": [[114.5, 114.5, 131.0], [103.9, 106.5, 111.4]]}, "largest_move_in_the_slab_but_for_H_ang": {"Ti": 0.17}, "shortest_distance_to_its_periodic_images_ang": 4.45}, "parts_of_the_energy_eV": {"straining_the_slab": 0.36, "straining_the_adsorbate": 0.55, "between_its_periodic_images_without_the_slab": -0.01, "joining_the_two_in_those_shapes": -2.29}, "rVV10's_term_within_the_whole_eV": -0.79, "bader_charges_e": {"net_on_the_adsorbate's_atoms": 0.13, "at_its_closest_bonds_before_and_after": {"adsorbate N (which had bonds to 1 H and 2 Si)": [-1.99, -1.96], "adsorbate C (which had bonds to 3 H and 1 Si)": [-0.73, -0.79], "surface Ti (which had bonds to 5 O)": [2.33, 2.35]}}, "dipole_of_the_free_adsorbate_debye": 0.47, "shift_of_the_vacuum_level_on_adsorption_eV": -1.03, "structure": {"about": "In Å, from the slab's nearest atom, with z along the outward normal.", "cell_ang": [[10.972, 0.0, 0.0], [3.312, 10.46, 0.0], [0.0, 0.0, 34.0]], "adsorbate": ["Si -0.83 3.58 2.31", "C -1.97 4.98 2.75", "H -2.36 4.91 3.76", "H -1.42 5.92 2.66", "H -2.81 5.05 2.06", "C -0.05 2.81 3.83", "H -0.75 2.35 4.52", "H 0.49 3.59 4.37", "H 0.69 2.05 3.54", "C 0.60 4.29 1.35", "H 0.23 5.09 0.71", "H 1.19 3.52 0.84", "H 1.30 4.78 2.03", "C -1.92 -0.10 3.02", "Si -2.82 1.37 2.32", "C -3.62 2.40 3.66", "C -4.26 0.74 1.33", "N -1.66 2.32 1.33", "H -1.52 -0.72 2.21", "H -2.62 -0.73 3.59", "H -1.10 0.17 3.68", "H -2.95 2.80 4.42", "H -4.19 3.23 3.24", "H -4.33 1.74 4.16", "H -5.00 0.29 1.99", "H -3.92 -0.08 0.69", "H -4.78 1.56 0.82", "H -0.94 1.64 1.06"], "nearest_atoms_of_the_slab": ["O 0.00 0.00 0.00", "O -4.75 -1.06 -1.20", "Ti 0.52 4.29 -1.42", "O -3.79 5.18 -0.01", "O 0.99 6.19 -1.17", "Ti -4.26 0.82 -1.42", "O 2.40 1.72 -0.01", "O -2.37 -1.77 -0.02", "O -3.81 2.69 -1.14", "O 2.44 4.21 -1.17", "O -6.17 3.43 0.00", "O -6.20 0.93 -1.15", "O -1.40 4.44 -1.12", "O -2.36 0.70 -1.16", "O 0.05 2.45 -1.17", "O -1.40 6.92 -0.01", "Ti -1.90 2.59 -1.26", "Ti 1.23 0.82 -1.09", "Ti -3.53 -2.67 -1.10", "Ti 3.61 2.57 -1.09", "Ti -2.61 6.07 -1.09", "Ti -1.16 -0.92 -1.09", "Ti -5.00 4.33 -1.08", "Ti 2.87 6.07 -1.47", "Ti -6.65 -0.92 -1.47"]}}, "orbital_levels_from_the_vacuum_eV": {"about": "A thin slab's edges differ from a thick crystal's, and may be those of either face. An empty level within 1.2 eV of the vacuum is left out.", "r²SCAN+rVV10": {"clean_slab_over_the_whole_zone": {"highest_filled": -7.53, "lowest_empty": -5.3}, "free_adsorbate": {"highest_filled": -5.75}, "clean_slab_on_the_mesh": {"highest_filled": -7.59, "lowest_empty": -5.22}, "with_the_adsorbate_on_the_mesh": {"highest_filled": -6.56, "lowest_empty": -4.17, "shares_of_those_on_the_adsorbate": [0.0, 0.0]}}, "HSE06": {"clean_slab_over_the_whole_zone": {"highest_filled": -8.26, "lowest_empty": -4.88}, "free_adsorbate": {"highest_filled": -6.41}, "clean_slab_on_the_mesh": {"highest_filled": -8.33, "lowest_empty": -4.82}, "with_the_adsorbate_on_the_mesh": {"highest_filled": -7.3, "lowest_empty": -3.77, "shares_of_those_on_the_adsorbate": [0.0, 0.0]}}}, "runs_below": "They are those on the slab with its adsorbate, and any that ran out of memory. The references' had like inputs, and are left out with their warnings. The first steps were stopped after six on purpose, which the DFT code can call a failure.", "run_times": ["run in the DFT code that needed more memory: 43 s on 8 vCPUs (AMD EPYC).", "relaxations with a learned potential, and not DFT (154 atoms): 55 s on one shared H100.", "search for poses with the learned potential PET-MAD-S 1.6.0 and D3 (154 atoms): 1,643 s on 16 vCPUs (Intel Xeon).", "r²SCAN+rVV10 first steps from several poses in the DFT code, 3 runs (154 atoms): 820 to 1,549 s each on 8 vCPUs (AMD EPYC, Intel Xeon).", "r²SCAN+rVV10 relaxation, 2 runs (154 atoms): 481 to 1,628 s each on 8 vCPUs (Intel Xeon).", "r²SCAN+rVV10 single point (154 atoms): 1,112 s on 16 vCPUs (Intel Xeon).", "rev-vdW-DF2 and RPBE single points (154 atoms): 259 s on 8 vCPUs (Intel Xeon).", "HSE06 single point (154 atoms): 1,126 s on 16 vCPUs (AMD EPYC).", "run in the DFT code that needed more memory: 5,270 s on 16 vCPUs (Intel Xeon).", "ωB97M-V single point (154 atoms): 4,939 s on 32 vCPUs (Intel Xeon)."]}